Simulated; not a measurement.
{"formula": "ScCo12B6", "space_group": "R-3m", "property": "magnetic ground state among collinear orders", "method": {"name": "r²SCAN", "program": "dft", "known_error": "On metals of V to Ni other than oxides and halides in our tests, it told rightly whether a magnet has a net moment or is an antiferromagnet in 82 of 96, made strong magnets' net moments 14% too large on average, and gave moments to 13 of 22 that have no magnetic order. Its competing phases and elements may have used any of our builds. Put on one zero, their energies agreed within 0.13 meV per atom in nine of ten, but about one magnetic run in fifty ended in another state."}, "notes": ["The moments are spins alone, and a site's is that within a sphere whose radius is about 0.4 of its atom's shortest bond.", "A label such as Co1 counts that element's sites, in the structure's order.", "Moments that are too large can reverse the polarisation's sign, as they do in iron.", "r²SCAN puts the magnetic metals Cr, Fe and Co too low in energy beside many of their compounds, so one that has been made can seem unstable, most of all where that element is among its competing phases.", "In our tests r²SCAN made most magnetic metals' net moments too large, a few by over half. A weak moment can be several times too large, and even a large one may not be real."], "caution": "Some of these results are doubtful; see the notes after them.", "values": {"magnetic_order": "ferromagnetic", "kind_of_order_is_decided_in_this_method": false, "net_moment_μB_per_formula_unit": 9.77, "magnetisation_T": 0.63, "site_moments_μB": {"Sc": -0.19, "Co1": 0.47, "Co2": 1.38, "B": -0.06}, "spin_polarisation_at_fermi_level_percent": -39, "list_of_orders": [{"order": "parallel spins", "energy_meV_per_magnetic_atom": 0}, {"order": "spins opposed in 1/6 of the Co1–Co2 pairs at 2.43 Å, none of the Co2–Co2 pairs at 2.47 Å and 1/6 at 2.52 Å", "energy_meV_per_magnetic_atom": 3.3}, {"order": "spins opposed in none of the Co2–Co2 pairs at 2.47 Å and all at 2.52 Å (1.5 μB on only half of the Co)", "energy_meV_per_magnetic_atom": 41}]}, "structure": {"cell": {"a": 9.304, "c": 7.289}, "sites": [["Sc", "3a", 0, 0, 0], ["Co", "18g", 0.3685, 0, 0.5], ["Co", "18h", 0.0896, 0.9104, 0.3628], ["B", "18h", 0.151, 0.849, 0.6161]], "relaxed_in": "r²SCAN", "starting_structure": "a calculated one from the Alexandria database"}, "ground_state": {"method": "r²SCAN", "program": "dft", "energy_above_hull_meV_per_atom": 66}, "notes_on_the_results": {"notes": ["By their coarse meshes of k-points, the list's energies can be several meV off.", "The polarisation is averaged over about 0.1 eV, and is negative since it favours the minority spin.", "The magnetic order is undecided, since the lowest states are too close to rank with confidence. One of them has opposed spins and no net moment, and the values are for another.", "This is the lowest state found from 11 collinear starts. The list's distances and energies, per magnetic atom, are from rougher runs with fewer k-points, on the structure relaxed from parallel spins. With the two compared states relaxed and with the full k-points, the best other state (spins opposed in none of the Co1–Co2 pairs at 2.43 Å, none of Co2–Co2 at 2.47 Å and 1/6 at 2.52 Å) lies 1.0 meV per magnetic atom higher. The list leaves out further states, from +70 up. The atoms that count as magnetic here are half of the Co."]}}